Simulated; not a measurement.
{"series": "Guests on sites of Co at the top of the slip by 1/3[1 -1 0 0] on (0 0 0 1) in hcp Co", "what_changes": "the guest", "about": "These values are gathered from the members' own records, and the series may have further members that aren't given here. A pair of members is compared in the methods that have both. The methods disagree on it if two put it in opposite orders, each by more than any stated margin, and it's otherwise too close to tell if one is within that margin. Signs are counted likewise. A percentage is null where the mean size is within the margin. Agreement between methods doesn't show that they're right.", "quantities": [{"quantity": "the segregation energy on the site nearest the fault's middle, in eV", "methods_and_checks": ["Each energy is against a site far from the fault, and is negative where the fault binds the guest. These segregation energies haven't been checked against measurements."], "members": [{"member": "a vacancy of Co"}, {"member": "Li on a site of Co"}, {"member": "Be on a site of Co"}, {"member": "Mg on a site of Co"}, {"member": "Si on a site of Co"}, {"member": "P on a site of Co"}, {"member": "S on a site of Co"}, {"member": "Ca on a site of Co"}, {"member": "Sc on a site of Co"}, {"member": "Ti on a site of Co"}, {"member": "V on a site of Co"}, {"member": "Cr on a site of Co"}, {"member": "Mn on a site of Co"}, {"member": "Fe on a site of Co"}, {"member": "Ni on a site of Co"}, {"member": "Cu on a site of Co"}, {"member": "Zn on a site of Co"}, {"member": "Ga on a site of Co"}, {"member": "Ge on a site of Co"}, {"member": "As on a site of Co"}, {"member": "Se on a site of Co"}, {"member": "Y on a site of Co"}, {"member": "Zr on a site of Co"}, {"member": "Nb on a site of Co"}, {"member": "Mo on a site of Co"}, {"member": "Ru on a site of Co"}, {"member": "Rh on a site of Co"}, {"member": "Pd on a site of Co"}, {"member": "Ag on a site of Co"}, {"member": "Cd on a site of Co"}, {"member": "In on a site of Co"}, {"member": "Sn on a site of Co"}, {"member": "Sb on a site of Co"}, {"member": "Te on a site of Co"}, {"member": "La on a site of Co"}, {"member": "Hf on a site of Co"}, {"member": "Ta on a site of Co"}, {"member": "W on a site of Co"}, {"member": "Re on a site of Co"}, {"member": "Os on a site of Co"}, {"member": "Ir on a site of Co"}, {"member": "Pt on a site of Co"}, {"member": "Au on a site of Co"}, {"member": "Pb on a site of Co"}, {"member": "Bi on a site of Co"}]}, {"quantity": "the segregation energy on the next site, 3.0 Å from the fault's middle, in eV", "methods_and_checks": ["Each energy is against a site far from the fault, and is negative where the fault binds the guest. These segregation energies haven't been checked against measurements."], "members": [{"member": "a vacancy of Co"}, {"member": "Li on a site of Co"}, {"member": "Be on a site of Co"}, {"member": "Mg on a site of Co"}, {"member": "Si on a site of Co"}, {"member": "P on a site of Co"}, {"member": "S on a site of Co"}, {"member": "Ca on a site of Co"}, {"member": "Sc on a site of Co"}, {"member": "Ti on a site of Co"}, {"member": "V on a site of Co"}, {"member": "Cr on a site of Co"}, {"member": "Mn on a site of Co"}, {"member": "Fe on a site of Co"}, {"member": "Ni on a site of Co"}, {"member": "Cu on a site of Co"}, {"member": "Zn on a site of Co"}, {"member": "Ga on a site of Co"}, {"member": "Ge on a site of Co"}, {"member": "As on a site of Co"}, {"member": "Se on a site of Co"}, {"member": "Y on a site of Co"}, {"member": "Zr on a site of Co"}, {"member": "Nb on a site of Co"}, {"member": "Mo on a site of Co"}, {"member": "Ru on a site of Co"}, {"member": "Rh on a site of Co"}, {"member": "Pd on a site of Co"}, {"member": "Ag on a site of Co"}, {"member": "Cd on a site of Co"}, {"member": "In on a site of Co"}, {"member": "Sn on a site of Co"}, {"member": "Sb on a site of Co"}, {"member": "Te on a site of Co"}, {"member": "La on a site of Co"}, {"member": "Hf on a site of Co"}, {"member": "Ta on a site of Co"}, {"member": "W on a site of Co"}, {"member": "Re on a site of Co"}, {"member": "Os on a site of Co"}, {"member": "Ir on a site of Co"}, {"member": "Pt on a site of Co"}, {"member": "Au on a site of Co"}, {"member": "Pb on a site of Co"}, {"member": "Bi on a site of Co"}]}]}